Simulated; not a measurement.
{"material": "amorphous SiO₂/largely crystalline HfO₂ with an oxide layer of 75% Al and 25% B", "family": "dipole layers between amorphous silica and largely crystalline hafnia", "design": {"dopant": "Al", "codopant": "B", "share": 25}, "added_cations_1e14_per_cm2": {"Al": 5.44, "B": 1.81}, "method": "Learned potentials made this structure. NEP89 quenched the two films, and PET-MAD relaxed them, and then, with every mass set to 25 u, melted the middle of the stack at 5000 K, held it at 3200 K for 4.5 ps, cooled it to 1400 K in 9 ps and then to 100 K, and relaxed it. r²SCAN at 500 eV (PAW, Γ point, dipole correction) then relaxed it for up to 12 steps, towards 0.12 eV/Å. Atoms tagged 0 stayed where the potentials put them, and those tagged 2 moved as one body. The undoped stacks' and crystalline oxides' values were calculated beforehand in the DFT code, with the same PAW files. A threshold shift is the vacuum step of a blank, which is the same stack with a layer of HfO₂, less this stack's.", "check_against_measurements": "This method missed its check: for six elements, differences between mean shifts were 0.32 V off, where 0.25 was allowed and predicting no change gives 0.44. That supports a large change's direction, and not its size. The other quantities are unchecked. Measured with Al alone, in other stacks: +40 mV for each 10¹⁴/cm² (Suarez-Segovia et al., IEEE Electron Device Letters), and +0.12 V for 0.56 nm of its oxide (Zheng et al., IEEE Transactions on Electron Devices, 2022). No measured shift was compared for B.", "limits": "There is no silicon channel, gate metal or fixed charge, and the layer was put at the interface by hand. The potentials have no explicit long-range electrostatics. PET-MAD's energies favour large dipoles more than r²SCAN's do, so it probably exaggerates differences between layers. The slab's free faces can set its gap. The melt's height is fixed by an assumed volume for each oxide, which the added thickness mostly repeats.", "note": "This is one small glass. Its step scatters from glass to glass by 0.6 to 1.2 V, depending on the layer, so only the mean of many is a prediction. A state's shares are as the DFT code divides it among the atoms, and another division would give other shares.", "zero_of_the_shifts": "The blank only adds HfO₂ to HfO₂, which should shift nothing, yet its vacuum step lies 0.26 ± 0.05 V from that of the stack with no layer, for an unknown cause. So the zero of these shifts is unsure by about that much, and those from the blank were mostly more negative than the measured ones.", "threshold_shift_of_all_cells_V": {"mean": 0.13, "standard_error": 0.077, "cells": 128, "mean_from_the_stack_with_no_layer": 0.394}, "r2SCAN": {"vacuum_step_hafnia_less_silica_eV": -1.507, "slab_gap_eV": 3.673, "highest_filled_state_shares": {"Si": 0.0, "O": 0.95, "Hf": 0.05, "B": 0.0, "Al": 0.0}, "lowest_empty_state_shares": {"Si": 0.0, "O": 0.38, "Hf": 0.61, "B": 0.0, "Al": 0.0}, "threshold_shift_V": -0.187, "largest_force_left_eV_per_angstrom": 0.312, "dopants": {"Al": {"effective_coordination_number": 4.16, "oxygen_bond_angstrom": 1.803, "share_of_its_oxygens_on_Si": 0.47, "share_of_its_oxygens_on_Hf": 0.53}, "B": {"effective_coordination_number": 2.94, "oxygen_bond_angstrom": 1.369, "share_of_its_oxygens_on_Si": 0.67, "share_of_its_oxygens_on_Hf": 0.33}}, "Si_O_Si_bridges": 40, "oxygens_on_one_Si": 16, "O_O_bonds": 0}, "structure_from_the_learned_potentials": {"cell_angstrom": [10.5, 10.5, 29.0], "elements": "Si O O O O O Si O O O O O Si Si O Si O O O Si O O O Si O Si Si Si O O Si Si O Si Si Si O O O Si Si O Si O O Si O O O O O Si O Si O O O O Si O Si O Si O O O O O O O O O O O O O O O Hf Hf O O O O O Hf Hf Hf Hf O O O O O O O Hf O Hf Hf O Hf O Hf Hf O O O O O Hf O O O O O O Hf O O O Hf O O Hf Hf O Hf O O Hf O Hf Hf O Hf O O O O O O Hf Hf O O O B Al O O Al O Al O O Al Al Al O O B O O", "tags": "11011111001111111000010010000111011000100000100000101010101000101110011111122212122121211121221121222221222111211212211212111112221221221112221111111111111111111111", "positions_angstrom": [[9.722, 2.429, 11.661], [10.172, 1.514, 14.999], [5.498, 1.942, 7.99], [5.319, 6.836, 11.726], [7.821, 9.385, 11.684], [3.629, 7.773, 10.027], [3.04, 6.28, 9.801], [9.628, 8.808, 13.773], [8.62, 5.064, 6.89], [3.021, 6.167, 8.196], [1.396, 7.798, 14.265], [8.618, 1.423, 12.26], [4.99, 8.169, 10.787], [7.404, 0.377, 12.117], [4.424, 4.279, 12.718], [7.814, 5.8, 13.962], [6.432, 4.474, 11.083], [2.45, 4.68, 5.987], [6.457, 4.384, 8.219], [3.416, 8.642, 6.451], [3.221, 0.674, 7.63], [8.19, 5.724, 9.542], [1.993, 8.897, 7.247], [6.089, 3.212, 7.167], [7.197, 0.783, 16.452], [8.752, 9.887, 7.512], [2.376, 6.126, 6.681], [6.188, 8.374, 8.002], [5.011, 3.895, 6.164], [3.924, 1.328, 10.049], [0.892, 1.489, 13.902], [4.627, 0.73, 11.396], [9.232, 0.253, 6.212], [7.956, 4.989, 10.99], [10.106, 1.378, 16.605], [0.744, 7.982, 7.773], [3.233, 3.182, 7.982], [9.786, 8.64, 7.684], [0.85, 7.969, 9.388], [7.53, 5.58, 8.006], [8.826, 3.444, 6.791], [0.48, 1.343, 7.83], [0.002, 1.269, 6.27], [3.533, 9.895, 5.42], [4.002, 5.102, 10.295], [3.462, 3.5, 6.383], [7.404, 2.807, 6.32], [4.726, 8.61, 7.384], [8.807, 0.345, 8.831], [3.287, 2.171, 5.476], [7.132, 7.398, 14.051], [3.953, 1.818, 8.531], [9.049, 3.815, 11.235], [2.821, 0.724, 6.023], [2.339, 2.003, 14.533], [9.991, 2.781, 5.863], [6.22, 1.11, 11.333], [9.069, 2.975, 8.333], [5.035, 5.164, 11.547], [6.768, 6.92, 7.584], [9.789, 1.638, 8.89], [0.836, 6.633, 6.843], [0.656, 8.843, 13.283], [7.237, 9.408, 7.338], [4.648, 9.582, 11.537], [10.404, 1.811, 10.342], [0.443, 2.482, 12.722], [3.229, 7.18, 5.77], [1.272, 0.677, 5.509], [8.127, 5.874, 12.363], [5.461, 2.149, 14.733], [6.102, 8.44, 9.622], [9.165, 2.483, 17.402], [6.123, 5.507, 19.58], [9.668, 10.402, 17.179], [10.127, 5.426, 23.53], [2.07, 5.432, 23.57], [7.638, 3.684, 21.762], [3.002, 0.5, 15.836], [0.922, 0.176, 23.15], [2.625, 3.995, 17.657], [10.164, 3.676, 21.573], [2.071, 8.925, 23.57], [0.83, 8.394, 11.721], [4.872, 5.438, 23.511], [0.865, 9.496, 18.284], [3.502, 8.93, 22.035], [2.332, 2.18, 18.593], [2.341, 5.909, 18.618], [3.901, 1.167, 17.406], [4.873, 1.937, 23.513], [4.122, 8.883, 20.02], [10.164, 7.178, 21.574], [4.913, 7.182, 21.553], [2.254, 0.121, 19.098], [6.681, 0.528, 18.86], [8.755, 5.434, 22.058], [0.624, 2.462, 19.471], [8.755, 1.934, 22.057], [0.922, 7.178, 23.152], [7.64, 7.186, 21.762], [6.163, 0.186, 23.145], [4.872, 8.935, 23.509], [3.991, 8.051, 16.598], [0.924, 3.677, 23.152], [2.384, 0.178, 21.752], [4.912, 3.681, 21.557], [1.216, 10.403, 13.556], [1.315, 7.686, 19.08], [0.349, 5.233, 18.602], [6.165, 3.685, 23.145], [7.031, 10.39, 13.716], [2.266, 9.3, 16.647], [7.312, 5.435, 23.574], [4.046, 2.106, 19.797], [2.387, 3.681, 21.755], [10.127, 8.934, 23.529], [0.377, 6.585, 15.503], [3.465, 5.173, 19.993], [2.074, 1.927, 23.569], [8.801, 5.445, 19.972], [6.165, 7.185, 23.142], [5.447, 7.171, 15.642], [4.181, 6.834, 18.173], [5.549, 7.416, 19.491], [9.665, 3.729, 19.252], [6.072, 3.309, 17.366], [3.504, 1.93, 22.038], [7.315, 1.937, 23.58], [7.636, 0.187, 21.763], [5.709, 3.706, 19.559], [7.312, 8.937, 23.575], [3.503, 5.433, 22.037], [4.64, 0.103, 19.185], [2.384, 7.181, 21.75], [8.754, 8.936, 22.056], [9.548, 9.116, 19.316], [1.218, 1.362, 16.989], [3.946, 1.437, 12.637], [4.911, 0.184, 21.556], [10.132, 1.927, 23.526], [10.163, 0.174, 21.57], [9.715, 7.067, 19.128], [7.745, 9.532, 17.798], [1.028, 4.744, 15.307], [7.454, 7.833, 18.882], [5.312, 9.077, 17.863], [6.614, 7.748, 15.343], [5.733, 3.716, 15.623], [4.617, 9.966, 15.331], [2.491, 6.449, 16.501], [7.996, 8.816, 13.329], [9.166, 5.972, 14.769], [7.317, 2.014, 17.762], [7.359, 8.629, 16.023], [7.629, 2.928, 19.351], [6.103, 0.526, 15.099], [2.593, 4.659, 15.99], [4.048, 2.858, 13.696], [4.024, 4.055, 15.24], [1.698, 6.316, 10.75], [1.104, 7.572, 10.659], [10.066, 7.472, 17.172], [6.835, 4.74, 14.666]]}, "structure_after_r2SCAN": {"cell_angstrom": [10.5, 10.5, 29.0], "elements": "Si O O O O O Si O O O O O Si Si O Si O O O Si O O O Si O Si Si Si O O Si Si O Si Si Si O O O Si Si O Si O O Si O O O O O Si O Si O O O O Si O Si O Si O O O O O O O O O O O O O O O Hf Hf O O O O O Hf Hf Hf Hf O O O O O O O Hf O Hf Hf O Hf O Hf Hf O O O O O Hf O O O O O O Hf O O O Hf O O Hf Hf O Hf O O Hf O Hf Hf O Hf O O O O O O Hf Hf O O O B Al O O Al O Al O O Al Al Al O O B O O", "tags": "11011111001111111000010010000111011000100000100000101010101000101110011111122212122121211121221121222221222111211212211212111112221221221112221111111111111111111111", "positions_angstrom": [[9.914, 2.706, 11.609], [10.663, 1.776, 14.984], [5.498, 1.942, 7.99], [5.456, 6.971, 11.72], [8.465, 9.737, 11.803], [3.72, 7.857, 9.999], [3.164, 6.344, 9.782], [10.085, 8.904, 13.948], [8.62, 5.064, 6.89], [3.021, 6.167, 8.196], [1.933, 8.194, 14.211], [8.691, 1.903, 12.279], [5.069, 8.269, 10.776], [7.719, 0.636, 12.054], [4.545, 4.487, 12.647], [8.091, 6.139, 13.846], [6.66, 4.62, 11.146], [2.45, 4.68, 5.987], [6.457, 4.384, 8.219], [3.416, 8.642, 6.451], [3.221, 0.674, 7.63], [8.258, 5.84, 9.469], [1.993, 8.897, 7.247], [6.089, 3.212, 7.167], [7.694, 1.405, 16.287], [8.752, 9.887, 7.512], [2.376, 6.126, 6.681], [6.188, 8.374, 8.002], [5.011, 3.895, 6.164], [4.017, 1.346, 10.058], [1.231, 1.739, 13.748], [4.876, 0.804, 11.341], [9.232, 0.253, 6.212], [8.159, 5.199, 10.957], [10.687, 1.919, 16.6], [0.744, 7.982, 7.773], [3.233, 3.182, 7.982], [9.786, 8.64, 7.684], [0.87, 7.929, 9.388], [7.53, 5.58, 8.006], [8.826, 3.444, 6.791], [0.48, 1.343, 7.83], [0.002, 1.269, 6.27], [3.533, 9.895, 5.42], [4.243, 5.236, 10.209], [3.462, 3.5, 6.383], [7.404, 2.807, 6.32], [4.726, 8.61, 7.384], [8.807, 0.345, 8.831], [3.287, 2.171, 5.476], [7.49, 7.76, 13.987], [3.953, 1.818, 8.531], [9.364, 4.134, 11.15], [2.821, 0.724, 6.023], [2.684, 2.278, 14.337], [9.991, 2.781, 5.863], [6.486, 1.052, 11.122], [9.069, 2.975, 8.333], [5.233, 5.323, 11.494], [6.768, 6.92, 7.584], [9.789, 1.638, 8.89], [0.836, 6.633, 6.843], [1.041, 9.087, 13.2], [7.237, 9.408, 7.338], [4.771, 9.668, 11.553], [10.422, 1.874, 10.331], [0.682, 2.746, 12.621], [3.229, 7.18, 5.77], [1.272, 0.677, 5.509], [8.356, 6.182, 12.245], [5.665, 2.478, 14.735], [6.181, 8.524, 9.618], [9.727, 3.084, 17.259], [6.821, 6.26, 19.175], [10.238, 10.998, 17.303], [11.066, 6.121, 23.474], [3.009, 6.127, 23.513], [8.578, 4.379, 21.705], [3.557, 1.116, 15.876], [1.861, 0.872, 23.094], [3.219, 4.603, 17.673], [11.104, 4.371, 21.516], [3.011, 9.621, 23.513], [1.034, 8.492, 11.686], [5.811, 6.133, 23.455], [1.486, 10.193, 18.46], [4.442, 9.626, 21.979], [2.908, 2.809, 18.638], [3.017, 6.527, 18.578], [4.483, 1.804, 17.412], [5.813, 2.632, 23.457], [4.908, 9.624, 19.971], [11.103, 7.873, 21.517], [5.852, 7.878, 21.496], [2.916, 0.805, 19.155], [7.37, 1.259, 18.737], [9.694, 6.129, 22.001], [1.118, 3.034, 19.38], [9.694, 2.629, 22.001], [1.862, 7.874, 23.096], [8.58, 7.881, 21.706], [7.102, 0.881, 23.088], [5.811, 9.63, 23.453], [4.451, 8.618, 16.532], [1.863, 4.373, 23.096], [3.323, 0.873, 21.695], [5.851, 4.376, 21.5], [1.419, 10.695, 13.248], [1.956, 8.298, 18.879], [1.024, 5.859, 18.592], [7.104, 4.38, 23.088], [7.317, 10.726, 13.649], [2.802, 9.962, 16.695], [8.251, 6.131, 23.518], [4.723, 2.79, 19.758], [3.326, 4.376, 21.698], [11.067, 9.629, 23.473], [0.593, 7.081, 15.343], [4.335, 5.776, 19.868], [3.013, 2.622, 23.513], [9.484, 6.11, 19.927], [7.104, 7.881, 23.085], [6.017, 7.618, 15.829], [4.664, 7.731, 18.262], [6.287, 8.137, 19.387], [10.242, 4.402, 19.118], [6.526, 3.87, 17.22], [4.443, 2.626, 21.981], [8.254, 2.632, 23.523], [8.576, 0.882, 21.707], [6.223, 4.501, 19.364], [8.251, 9.632, 23.519], [4.442, 6.128, 21.981], [5.372, 0.829, 19.135], [3.323, 7.876, 21.694], [9.694, 9.632, 21.999], [10.381, 9.668, 19.607], [1.801, 2.027, 16.963], [4.387, 1.618, 12.606], [5.85, 0.879, 21.5], [11.071, 2.623, 23.469], [11.102, 0.869, 21.514], [10.35, 7.711, 19.038], [8.16, 10.19, 17.556], [1.401, 5.318, 15.436], [8.192, 8.6, 18.791], [6.072, 9.776, 17.782], [7.092, 8.181, 15.294], [6.006, 4.115, 15.513], [5.069, 10.393, 15.363], [3.15, 6.977, 16.477], [8.459, 9.228, 13.485], [9.456, 6.23, 14.651], [7.884, 2.702, 17.636], [7.871, 9.207, 15.74], [8.185, 3.728, 19.162], [6.518, 0.952, 15.047], [3.018, 5.231, 15.985], [4.298, 3.082, 13.6], [4.291, 4.398, 15.184], [1.866, 6.374, 10.786], [1.236, 7.613, 10.652], [10.443, 7.898, 17.056], [7.072, 5.088, 14.492]]}, "run_times": ["melt and quench of 2 cells with the learned potential PET-MAD, 64 runs (164 atoms): 2,180 to 7,327 s each on 4 vCPUs (AMD EPYC, Intel Xeon).", "r²SCAN relaxation, 128 runs (164 atoms): 112 to 1,046 s each on 16 vCPUs (AMD EPYC, Intel Xeon).", "HSE06 single point, 4 runs (164 atoms): 366 to 703 s each on 16 vCPUs (AMD EPYC)."]}